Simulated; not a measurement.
{"formula": "Ni(NO3)2·6H2O", "space_group": "P-1", "property": "magnetic ground state among collinear orders", "method": {"name": "r²SCAN+U+rVV10 (U = 2.4 eV on Ni)", "program": "dft", "known_error": "On oxides and halides with a U in our tests, it told rightly whether a magnet has a net moment or is an antiferromagnet in 158 of 184, missed measured ordered moments by 0.3 μB on average, and gave an order to 10 of 11 that really have none. Its competing phases and elements may have used any of our builds. Put on one zero, their energies agreed within 0.13 meV per atom in nine of ten, but about one magnetic run in fifty ended in another state."}, "notes": ["The moments are spins alone, and a site's is that within a sphere whose radius is about 0.4 of its atom's shortest bond.", "In our tests on oxides of divalent Mn or Ni, the gap in r²SCAN with a U was mostly too narrow, by up to 1.8 eV."], "caution": "Some of these results are doubtful; see the notes after them.", "values": {"magnetic_order": "antiferromagnetic", "kind_of_order_is_decided_in_this_method": false, "net_moment_μB_per_formula_unit": 0.0, "site_moments_μB": {"Ni": [1.73, -1.73]}, "list_of_orders": [{"order": "spins opposed in all of the Ni–Ni pairs at 4.96 Å, all at 5.65 Å and all at 7.27 Å", "energy_meV_per_magnetic_atom": -0.1}, {"order": "spins opposed in all of the Ni–Ni pairs at 4.96 Å, all at 5.65 Å and none at 7.27 Å", "energy_meV_per_magnetic_atom": -0.1}, {"order": "spins opposed in none of the Ni–Ni pairs at 4.96 Å, all at 5.65 Å and all at 7.27 Å", "energy_meV_per_magnetic_atom": -0.1}, {"order": "spins opposed in none of the Ni–Ni pairs at 4.96 Å, all at 5.65 Å and none at 7.27 Å", "energy_meV_per_magnetic_atom": -0.1}, {"order": "the ground state's order (spins opposed in all of the Ni–Ni pairs at 4.96 Å, none at 5.65 Å and all at 7.27 Å)", "energy_meV_per_magnetic_atom": -0.1}, {"order": "parallel spins", "energy_meV_per_magnetic_atom": 0}]}, "structure": {"cell": {"a": 5.652, "b": 7.597, "c": 11.163, "alpha": 107.13, "beta": 97.64, "gamma": 100.55}, "sites": [["N", "2i", 0.0634, 0.2617, 0.3882], ["N", "2i", 0.2859, 0.0543, 0.1277], ["H", "2i", 0.1126, 0.1517, 0.887], ["H", "2i", 0.1039, 0.8774, 0.3328], ["H", "2i", 0.0857, 0.719, 0.3957], ["H", "2i", 0.2431, 0.4007, 0.1328], ["H", "2i", 0.2731, 0.566, 0.9857], ["H", "2i", 0.1875, 0.5996, 0.1921], ["H", "2i", 0.325, 0.013, 0.621], ["H", "2i", 0.3406, 0.691, 0.8997], ["H", "2i", 0.299, 0.601, 0.6343], ["H", "2i", 0.3586, 0.0824, 0.8707], ["H", "2i", 0.3603, 0.1523, 0.5445], ["H", "2i", 0.4461, 0.4528, 0.3623], ["Ni", "2i", 0.338, 0.3546, 0.7667], ["O", "2i", 0.0358, 0.743, 0.3164], ["O", "2i", 0.1504, 0.7783, 0.5892], ["O", "2i", 0.1329, 0.413, 0.3686], ["O", "2i", 0.1452, 0.1611, 0.1223], ["O", "2i", 0.2043, 0.888, 0.1233], ["O", "2i", 0.2012, 0.1496, 0.3868], ["O", "2i", 0.2478, 0.5675, 0.8975], ["O", "2i", 0.2843, 0.1919, 0.8797], ["O", "2i", 0.2981, 0.5364, 0.1441], ["O", "2i", 0.3812, 0.5003, 0.6394], ["O", "2i", 0.4197, 0.1376, 0.6262], ["O", "2i", 0.4851, 0.8881, 0.8616]], "relaxed_in": "r²SCAN+U+rVV10 (U = 2.4 eV on Ni)", "starting_structure": "a measured one from the Crystallography Open Database"}, "ground_state": {"method": "r²SCAN+U+rVV10", "program": "dft", "energy_above_hull_meV_per_atom": 0}, "notes_on_the_results": {"notes": ["By their coarse meshes of k-points, the list's energies can be several meV off.", "The lowest orders that were compared lie within 1 meV per magnetic atom of each other, so in this method the crystal would order only below about 10 K, if at all, unless other pairs of spins couple more strongly.", "Its volume ends 8% smaller than in the measured structure from which it began. The calculation leaves out thermal and zero-point expansion.", "The magnetic order is undecided, since the lowest states are too close to rank with confidence. One of them has a net moment of 2.0 μB per formula unit, and the values are for another. Spins are opposed in all of the Ni–Ni pairs at 4.96 Å and in none at 5.65 Å. The spins form alternating (001) layers, 4.9 to 5.6 Å apart.", "This is the lowest state found from 17 collinear starts. The list's distances and energies, per Ni, are from rougher runs with fewer k-points, on the structure relaxed from parallel spins. With the full k-points, and relaxed only where that promised a gain, this state lies 0.1 meV per Ni below parallel spins. Relaxing this order promised next to no gain, so its structure is the one to which the parallel start relaxed. The list leaves out further states, from −0.1 up."]}}